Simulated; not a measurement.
{"formula": "Ta2O5", "space_group": "C2", "property": "Pockels effect", "method": {"name": "r²SCAN perturbation theory for χ⁽²⁾, the Raman tensors, the Born charges and the vibrations at Γ, in a clamped cell at 0 K and at low optical frequency", "program": "Our DFT code, with our own scripts for combining those by Veithen, Gonze and Ghosez's formula", "known_error": "In our tests of χ⁽²⁾, from which the electrons' part follows, on 17 crystals with gaps over 1.5 eV in r²SCAN, a main entry was typically 15% from the one measured with infrared light and at worst 3 times it, in NaNO₂, and small entries were far rougher."}, "notes": ["The electrons' response keeps r²SCAN's own gap, which is about 2.9 eV on its k-mesh, though a mesh can miss the band edges. The electrons' part of r doesn't rest on the vibrations, and is given for its own best directions.", "Here x lies along a, and z is normal to a and b.", "The values leave out spin–orbit coupling.", "The remaining notes are on the crystal's structure and ground state.", "The gap in r²SCAN is typically 20 to 30% too narrow, by our tests."], "caution": "The crystal's structure or ground state is in some doubt; see the notes after the results.", "structure": {"cell": {"a": 6.028, "b": 5.129, "c": 5.768, "beta": 118.21}, "sites": [["Ta", "4c", 0.1906, 0, 0.7938], ["O", "2a", 0, 0.7608, 0], ["O", "4c", 0.0751, 0.3295, 0.8522], ["O", "4c", 0.1751, 0.9763, 0.4597]], "relaxed_in": "r²SCAN", "starting_structure": "a calculated one from the Materials Project"}, "values": {"largest_r_pm_per_V": null, "largest_n3r_pm_per_V": null, "largest_n3r_over_the_permittivity_along_the_field_pm_per_V": null, "largest_electrons_part_pm_per_V": 1.03, "refractive_indices_for_light_polarised": {"along b": 2.19, "at θ = 72° from z and φ = 180° from x": 2.296, "at θ = 18° from z and φ = 0° from x": 2.531}}, "measured": ["Measured on Ta2O5 (phase not stated): refractive index 2.24 (single crystal, at 514.5 nm).", "Measured on Ta2O5 (phase not stated): refractive index 2.28 (at 400 nm)."], "ground_state": {"method": "r²SCAN", "program": "our DFT code", "energy_above_hull_meV_per_atom": 413, "magnetic_order": "none"}, "repeats": [{"of": "the Pockels tensor", "report": ["Where the record gives no value, any figure that this repeat has for it isn't a value either.", "Pockels effect: ABINIT reaches it only in the LDA, so both programs were run in that, on the same structure. ABINIT has norm-conserving potentials. Their differences in the permittivity, the Born charges and the force constants were added to those in r²SCAN, and those in χ⁽²⁾ and the Raman tensors in proportion to these tensors' size.", "There is then no value. A vibration at Γ is imaginary, at 45i cm⁻¹, so with those differences added the crystal would distort, unless zero-point motion or heat holds it. The ions' response is given only at a minimum. That vibration's kinetic energy is 60% O and 40% Ta. Moving the atoms along the vibration at 45i cm⁻¹ would lower the space group to P1."], "run_times": {"this_calculation": ["Our DFT code, LDA DFPT Raman tensors and χ⁽²⁾ with their ground state (7 atoms, 144 k-points, 144-point k-mesh for the density and further k-points of its own for the field's response): 24 s on 16 vCPUs (AMD EPYC).", "Our DFT code, LDA DFPT Γ-point phonons, permittivity and Born charges with their ground state (7 atoms, 192 k-points, 192-point k-mesh for the density and further k-points of its own for the field's response): 10 s on 16 vCPUs (AMD EPYC)."]}}], "notes_on_the_results": {"notes": ["No r is given. A polar vibration, at 21i cm⁻¹, is too near zero to tell whether the crystal would distort, since for such a vibration a real frequency under 30 cm⁻¹ can't be told from an imaginary one. That vibration's kinetic energy is 58% O and 42% Ta.", "The remaining notes are on the crystal's structure and ground state.", "The crystal lies 413 meV per atom above another structure of this formula, one built by analogy with a form of Nb₂O₅, in space group C2/c."]}, "run_times": {"this_property": ["Our DFT code, r²SCAN DFPT Raman tensors and χ⁽²⁾ with their ground state (7 atoms, 48 k-points, 144-point k-mesh for the density and further k-points of its own for the field's response): 33 s on 16 vCPUs (AMD EPYC).", "Our DFT code, r²SCAN DFPT Γ-point phonons, permittivity and Born charges with their ground state (7 atoms, 128 k-points, further k-points of its own for the field's response): 26 s on 4 vCPUs (Intel Xeon 6975P-C).", "Our DFT code, r²SCAN DFPT Γ-point phonons with their ground state (7 atoms, 486 k-points): 1.9 min on 4 vCPUs (Intel Xeon Platinum 8488C).", "Together these used 18 vCPU-minutes."]}}